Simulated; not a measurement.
{"formula": "Pt", "space_group": "P6_3/mmc", "property": "optical response and colour of a metal", "method": {"name": "r²SCAN", "program": "dft", "known_error": "In our tests on 21 metals, its reflectance near 633 nm missed the measured one by 4 percentage points in the median, but by 19 to 28 in copper, TiN and AuAl₂, and in an earlier test by 38 in VN."}, "notes": ["The spectrum is that of independent particles, without local fields or spin–orbit coupling. The free electrons' damping isn't calculated, but taken as 0.1 eV. The transitions between bands are smeared by 0.1 eV, and their lifetimes, which would smooth peaks and dips, are left out.", "A reflectance is a flat surface's at normal incidence, and the colour is that of its mirror reflection in daylight. They and ε are means over polarisations. The film is free-standing and has that mean ε, and the sunlight is AM1.5G. The sphere is far smaller than the wavelength, and a value for a range is a mean over photon energy.", "The lowest plasmon is taken as the first energy at which ε₁ rises through zero with an ε₂ under 2, or under 5 if that zero is sharp."], "caution": "The crystal's structure or ground state is in some doubt; see the notes after the results.", "values": {"unscreened_plasma_energy_of_free_electrons_eV": 8.53, "least_unscreened_plasma_energy_over_polarisations_eV": 8.19, "polarisation_of_plasmon_and_onset": "none, as they are those of the mean ε", "lowest_plasmon_eV": null, "interband_onset_eV": null, "reflectance_percent": {"450 nm": 65, "550 nm": 70, "633 nm": 77, "650 nm": 78}, "permittivity_at_633_nm": {"ε1": -20, "ε2": 16}, "interband_ε2": {"0.5 eV": 110, "0.75 eV": 66, "1 eV": 43, "1.25 eV": 31, "1.5 eV": 23, "2 eV": 15, "3 eV": 13, "5 eV": 5.1}, "plasmonic_quality_−ε1/ε2_at_633_nm": 1.2, "colour_CIELAB": {"L*": 88, "a*": 2, "b*": 5, "C*": 6}, "sunlight_absorbed_by_an_opaque_piece_percent": 21, "daylight_through_a_10_nm_film_percent": 22, "width_of_hyperbolic_range_eV": 0.0, "absorption_of_a_small_sphere_in_water_um2_per_um3": {"400 to 700 nm": 13, "700 to 1350 nm": 1.8}, "mean_interband_ε2_from_800_to_2500_nm": 50}, "measured": ["Measured on Pt (fcc, Fm-3m): plasma energy 5.15 eV (optical).", "Measured on Pt (Fm-3m): plasma energy 6.6 eV (300 K, infrared Drude fit).", "Measured on Pt (Fm-3m): plasma energy 5.15 eV (Drude fit by eye to infrared optical constants)."], "structure": {"cell": {"a": 2.734, "c": 4.76}, "sites": [["Pt", "2c", "1/3", "2/3", 0.25]], "relaxed_in": "r²SCAN", "starting_structure": "a calculated one from the Alexandria database"}, "ground_state": {"method": "r²SCAN", "program": "dft", "energy_above_hull_meV_per_atom": 62, "magnetic_order": "none"}, "notes_on_the_results": {"notes": ["The free electrons' plasma energy is 8.53 eV (8.7 across c and 8.2 along c). The mean ε₁ first rises through zero at 6.50 eV, but with an ε₂ of 3.2 that is too damped to count as a plasmon. With such a loss a zero counts only if its width is under a fifth of its energy, and this one's width is 1.82 eV. The mean ε has no plasmon up to 24 eV.", "The mean ε₂ of the transitions between bands is already over 1 at 0.3 eV, the lowest energy that is looked at, so no onset is given.", "At 633 nm, depending on the polarisation, it reflects 78% across c and 75% along c, a contrast of 2 points by the unrounded values.", "The absorption of a small sphere of it in water has no strong, clear peak between 0.5 and 5 eV, but rises to 100 μm² per μm³ by 5 eV. The sphere's plasmon needs ε₁ near −3.5 and a small ε₂.", "From 6.19 eV to 6.64 eV, ε₁ is negative for one polarisation and positive for another. But to count as hyperbolic it has to be larger in size than ε₂ in both, and no such range is 0.05 eV wide. Within that stretch it comes nearest at 6.43 eV, where ε is −0.80 + 3.2i across c and 0.84 + 3.3i along c.", "The remaining notes are on the crystal's structure and ground state.", "Another structure of this formula, a measured one (COD 4334349) in space group Fm-3m, lies 61 meV per atom below the crystal."]}, "run_times": {"this_property": ["r²SCAN single point with independent-particle optics (2 atoms, 2,304 k-points, 41 bands, k·p interpolation between the k-points): 35 s on 4 vCPUs (AMD EPYC)."]}}